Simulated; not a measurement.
{"material": "amorphous Hf₀.₇B₀.₃O₁.₅₉N₀.₁₈ on GaN", "family": "amorphous insulators on GaN and silicon carbide", "design": {"channel": "GaN", "host": "Hf", "guest": "B", "share": 0.3, "nitrogen": 0.1}, "what": "one periodic stack of amorphous Hf₀.₇B₀.₃O₁.₅₉N₀.₁₈ and GaN(0001), with two interfaces", "formula": "Ga120Hf28B12H18N128O71", "method": "Quenched from the melt with the learned potential PET-MAD, and partly relaxed in r²SCAN with the channel's inner planes held. The barriers use this stack's line-up, HSE06 edges for the channel, and dielectric-dependent PBE0 edges for the vibrating glass. The channel is two mirrored halves, whose backs are capped with hydrogen and face each other across a gap.", "check_against_measurements": {"summary": "Barriers for holes were compared with 18 photoemission values from three groups, mostly of simple oxides on GaN. A change of insulator within one group's values was 0.63 eV off, against 1.03 eV for predicting no change, but among the metal oxides alone it was hardly better than predicting no change. Barriers for electrons failed the same check (1.6 eV off, no better than no change), and oxynitrides, the interface's own dipole and the other properties are unchecked.", "properties": {"barrier for holes": {"bar": "missed, with an error in a change of 0.63 eV, where 0.5 was allowed and predicting no change gives 1.03", "least_change_taken_as_resolved": "0.65 eV"}}, "failed": {"barrier for electrons": "an error in a change of 1.63 eV, against a bar of 0.50 and 1.60 for predicting no change"}}, "known_limit": "Against 12 measured cases on GaN and SiC, ten of this method's conduction edges were within about 0.8 eV, as often high as low. MgO's was about 3 eV too low, and that of an oxide of Al and Ti 1.5 eV too high. So a change in the barrier for electrons between insulators was no better than predicting none.", "caveats": ["By our own rule, a cell is partly crystallised if its cations' strongest Bragg peak is over half a perfect crystal's. Glassy ones have 0.15 to 0.4 of it, and some lie between.", "The hybrid's gaps of these glasses can miss those of real films by about 2 eV either way. Silica's is 9.9 eV against a measured 8.9 (Afanas'ev and Stesmans, 2000), and MgO's barriers on GaN are 2.3 eV for holes and 0.1 for electrons, against a measured 1.2 and 2.8 (Supardan and colleagues, 2019)."], "against_photoemission": "This very pair wasn't compared. In the check's HfO₂ on GaN, the barrier for holes is 0.31 eV above the median of 2 series of measurements (whose values span 1.3 eV). Nitrogen moves the valence edge, and this design may miss by another amount.", "quench_ps": 14.1, "partly_crystallised": false, "strongest_bragg_peak_of_the_cations": 0.168, "barriers_ev": {"electrons": 1.433, "holes": 1.119}, "r2scan_gap_at_one_k_point_ev": 2.252, "largest_force_left_ev_angstrom": 0.128, "structure_from_learned_potential": {"lattice_angstrom": [[9.567, 5.524, 0.0], [-9.567, 5.524, 0.0], [0.0, 0.0, 44.89]], "sites_fractional": [["Ga", 0.9989, 0.5012, 0.623], ["Ga", 0.165, 0.833, 0.6308], ["Ga", 0.0009, 0.0002, 0.6246], ["Ga", 0.1683, 0.338, 0.6219], ["Ga", 0.3336, 0.6706, 0.6226], ["Ga", 0.3302, 0.1686, 0.6266], ["Ga", 0.4944, 0.5013, 0.6236], ["Ga", 0.668, 0.8419, 0.626], ["Ga", 0.4912, 0.9977, 0.6246], ["Ga", 0.6563, 0.3292, 0.6254], ["Ga", 0.8243, 0.6648, 0.6229], ["Ga", 0.8374, 0.1722, 0.6261], ["N", 0.1646, 0.671, 0.6114], ["N", 0.3244, 0.9991, 0.6115], ["N", 0.1659, 0.1689, 0.6108], ["N", 0.3312, 0.5029, 0.6075], ["N", 0.501, 0.8376, 0.6103], ["N", 0.4961, 0.3342, 0.6105], ["N", 0.6622, 0.6714, 0.6098], ["N", 0.8357, 0.0059, 0.6106], ["N", 0.6647, 0.1655, 0.6128], ["N", 0.827, 0.4967, 0.6109], ["N", 0.999, 0.8295, 0.6125], ["N", 0.9992, 0.3352, 0.6097], ["Ga", 0.1667, 0.6684, 0.5676], ["Ga", 0.331, 0.9993, 0.5681], ["Ga", 0.1672, 0.1669, 0.5672], ["Ga", 0.3335, 0.5005, 0.5657], ["Ga", 0.5009, 0.834, 0.5671], ["Ga", 0.4993, 0.3332, 0.5673], ["Ga", 0.6656, 0.6676, 0.5669], ["Ga", 0.8335, 0.0006, 0.5675], ["Ga", 0.6667, 0.1664, 0.568], ["Ga", 0.8319, 0.499, 0.5672], ["Ga", 0.0013, 0.8328, 0.5681], ["Ga", 0.9996, 0.333, 0.5666], ["N", 0.0, 0.5, 0.5529], ["N", 0.1667, 0.8333, 0.5529], ["N", 0.0, 0.0, 0.5529], ["N", 0.1667, 0.3333, 0.5529], ["N", 0.3333, 0.6667, 0.5529], ["N", 0.3333, 0.1667, 0.5529], ["N", 0.5, 0.5, 0.5529], ["N", 0.6667, 0.8333, 0.5529], ["N", 0.5, 0.0, 0.5529], ["N", 0.6667, 0.3333, 0.5529], ["N", 0.8333, 0.6667, 0.5529], ["N", 0.8333, 0.1667, 0.5529], ["Ga", 0.0, 0.5, 0.5093], ["Ga", 0.1667, 0.8333, 0.5093], ["Ga", 0.0, 0.0, 0.5093], ["Ga", 0.1667, 0.3333, 0.5093], ["Ga", 0.3333, 0.6667, 0.5093], ["Ga", 0.3333, 0.1667, 0.5093], ["Ga", 0.5, 0.5, 0.5093], ["Ga", 0.6667, 0.8333, 0.5093], ["Ga", 0.5, 0.0, 0.5093], ["Ga", 0.6667, 0.3333, 0.5093], ["Ga", 0.8333, 0.6667, 0.5093], ["Ga", 0.8333, 0.1667, 0.5093], ["N", 0.1667, 0.6667, 0.4951], ["N", 0.3333, 1.0, 0.4951], ["N", 0.1667, 0.1667, 0.4951], ["N", 0.3333, 0.5, 0.4951], ["N", 0.5, 0.8333, 0.4951], ["N", 0.5, 0.3333, 0.4951], ["N", 0.6667, 0.6667, 0.4951], ["N", 0.8333, 1.0, 0.4951], ["N", 0.6667, 0.1667, 0.4951], ["N", 0.8333, 0.5, 0.4951], ["N", 0.0, 0.8333, 0.4951], ["N", 1.0, 0.3333, 0.4951], ["Ga", 0.1667, 0.6667, 0.4515], ["Ga", 0.3333, 1.0, 0.4515], ["Ga", 0.1667, 0.1667, 0.4515], ["Ga", 0.3333, 0.5, 0.4515], ["Ga", 0.5, 0.8333, 0.4515], ["Ga", 0.5, 0.3333, 0.4515], ["Ga", 0.6667, 0.6667, 0.4515], ["Ga", 0.8333, 1.0, 0.4515], ["Ga", 0.6667, 0.1667, 0.4515], ["Ga", 0.8333, 0.5, 0.4515], ["Ga", 0.0, 0.8333, 0.4515], ["Ga", 1.0, 0.3333, 0.4515], ["N", 0.0, 0.5, 0.4372], ["N", 0.1667, 0.8333, 0.4372], ["N", 0.0, 0.0, 0.4372], ["N", 0.1667, 0.3333, 0.4372], ["N", 0.3333, 0.6667, 0.4372], ["N", 0.3333, 0.1667, 0.4372], ["N", 0.5, 0.5, 0.4372], ["N", 0.6667, 0.8333, 0.4372], ["N", 0.5, 0.0, 0.4372], ["N", 0.6667, 0.3333, 0.4372], ["N", 0.8333, 0.6667, 0.4372], ["N", 0.8333, 0.1667, 0.4372], ["Ga", 0.0, 0.5, 0.3936], ["Ga", 0.1667, 0.8333, 0.3936], ["Ga", 0.0, 0.0, 0.3936], ["Ga", 0.1667, 0.3333, 0.3936], ["Ga", 0.3333, 0.6667, 0.3936], ["Ga", 0.3333, 0.1667, 0.3936], ["Ga", 0.5, 0.5, 0.3936], ["Ga", 0.6667, 0.8333, 0.3936], ["Ga", 0.5, 0.0, 0.3936], ["Ga", 0.6667, 0.3333, 0.3936], ["Ga", 0.8333, 0.6667, 0.3936], ["Ga", 0.8333, 0.1667, 0.3936], ["N", 0.1667, 0.6667, 0.3793], ["N", 0.3333, 1.0, 0.3793], ["N", 0.1667, 0.1667, 0.3793], ["N", 0.3333, 0.5, 0.3793], ["N", 0.5, 0.8333, 0.3793], ["N", 0.5, 0.3333, 0.3793], ["N", 0.6667, 0.6667, 0.3793], ["N", 0.8333, 1.0, 0.3793], ["N", 0.6667, 0.1667, 0.3793], ["N", 0.8333, 0.5, 0.3793], ["N", 0.0, 0.8333, 0.3793], ["N", 1.0, 0.3333, 0.3793], ["H", 0.3333, 1.0, 0.3566], ["H", 0.1667, 0.1667, 0.3566], ["H", 0.3333, 0.5, 0.3566], ["H", 0.5, 0.8333, 0.3566], ["H", 0.6667, 0.6667, 0.3566], ["H", 0.6667, 0.1667, 0.3566], ["H", 0.8333, 0.5, 0.3566], ["H", 0.0, 0.8333, 0.3566], ["H", 1.0, 0.3333, 0.3566], ["Ga", 0.0108, 0.5031, 0.9965], ["Ga", 0.1699, 0.8373, 0.0016], ["Ga", 0.9981, 0.9952, 0.002], ["Ga", 0.169, 0.3332, 0.0014], ["Ga", 0.3383, 0.6686, 0.0009], ["Ga", 0.3389, 0.1703, 0.0042], ["Ga", 0.5115, 0.5029, 0.0002], ["Ga", 0.6713, 0.8393, 0.9992], ["Ga", 0.4994, 0.0016, 0.9974], ["Ga", 0.667, 0.3316, 0.0008], ["Ga", 0.8388, 0.6668, 0.9996], ["Ga", 0.8388, 0.1716, 0.9963], ["N", 0.1705, 0.6689, 0.0138], ["N", 0.336, 0.0011, 0.0152], ["N", 0.1676, 0.1661, 0.0152], ["N", 0.3401, 0.5011, 0.0132], ["N", 0.5015, 0.8366, 0.0138], ["N", 0.5047, 0.3362, 0.0164], ["N", 0.675, 0.6737, 0.0138], ["N", 0.8362, 0.0062, 0.0138], ["N", 0.6684, 0.1643, 0.0125], ["N", 0.8392, 0.4974, 0.0127], ["N", 0.0027, 0.8316, 0.0155], ["N", 0.0037, 0.3373, 0.0136], ["Ga", 0.1664, 0.666, 0.0576], ["Ga", 0.3342, 0.9996, 0.0583], ["Ga", 0.1664, 0.1665, 0.0584], ["Ga", 0.3346, 0.5001, 0.0576], ["Ga", 0.5005, 0.8343, 0.0573], ["Ga", 0.5011, 0.3344, 0.0589], ["Ga", 0.6683, 0.6683, 0.0574], ["Ga", 0.8333, 0.0014, 0.0573], ["Ga", 0.667, 0.1656, 0.0567], ["Ga", 0.8348, 0.4996, 0.0569], ["Ga", 0.0002, 0.8328, 0.0584], ["Ga", 0.9994, 0.3338, 0.0571], ["N", 0.0, 0.5, 0.0721], ["N", 0.1667, 0.8333, 0.0721], ["N", 0.0, 0.0, 0.0721], ["N", 0.1667, 0.3333, 0.0721], ["N", 0.3333, 0.6667, 0.0721], ["N", 0.3333, 0.1667, 0.0721], ["N", 0.5, 0.5, 0.0721], ["N", 0.6667, 0.8333, 0.0721], ["N", 0.5, 0.0, 0.0721], ["N", 0.6667, 0.3333, 0.0721], ["N", 0.8333, 0.6667, 0.0721], ["N", 0.8333, 0.1667, 0.0721], ["Ga", 0.0, 0.5, 0.1157], ["Ga", 0.1667, 0.8333, 0.1157], ["Ga", 0.0, 0.0, 0.1157], ["Ga", 0.1667, 0.3333, 0.1157], ["Ga", 0.3333, 0.6667, 0.1157], ["Ga", 0.3333, 0.1667, 0.1157], ["Ga", 0.5, 0.5, 0.1157], ["Ga", 0.6667, 0.8333, 0.1157], ["Ga", 0.5, 0.0, 0.1157], ["Ga", 0.6667, 0.3333, 0.1157], ["Ga", 0.8333, 0.6667, 0.1157], ["Ga", 0.8333, 0.1667, 0.1157], ["N", 0.1667, 0.6667, 0.13], ["N", 0.3333, 1.0, 0.13], ["N", 0.1667, 0.1667, 0.13], ["N", 0.3333, 0.5, 0.13], ["N", 0.5, 0.8333, 0.13], ["N", 0.5, 0.3333, 0.13], ["N", 0.6667, 0.6667, 0.13], ["N", 0.8333, 1.0, 0.13], ["N", 0.6667, 0.1667, 0.13], ["N", 0.8333, 0.5, 0.13], ["N", 0.0, 0.8333, 0.13], ["N", 1.0, 0.3333, 0.13], ["Ga", 0.1667, 0.6667, 0.1736], ["Ga", 0.3333, 1.0, 0.1736], ["Ga", 0.1667, 0.1667, 0.1736], ["Ga", 0.3333, 0.5, 0.1736], ["Ga", 0.5, 0.8333, 0.1736], ["Ga", 0.5, 0.3333, 0.1736], ["Ga", 0.6667, 0.6667, 0.1736], ["Ga", 0.8333, 1.0, 0.1736], ["Ga", 0.6667, 0.1667, 0.1736], ["Ga", 0.8333, 0.5, 0.1736], ["Ga", 0.0, 0.8333, 0.1736], ["Ga", 1.0, 0.3333, 0.1736], ["N", 0.0, 0.5, 0.1878], ["N", 0.1667, 0.8333, 0.1878], ["N", 0.0, 0.0, 0.1878], ["N", 0.1667, 0.3333, 0.1878], ["N", 0.3333, 0.6667, 0.1878], ["N", 0.3333, 0.1667, 0.1878], ["N", 0.5, 0.5, 0.1878], ["N", 0.6667, 0.8333, 0.1878], ["N", 0.5, 0.0, 0.1878], ["N", 0.6667, 0.3333, 0.1878], ["N", 0.8333, 0.6667, 0.1878], ["N", 0.8333, 0.1667, 0.1878], ["Ga", 0.0, 0.5, 0.2314], ["Ga", 0.1667, 0.8333, 0.2314], ["Ga", 0.0, 0.0, 0.2314], ["Ga", 0.1667, 0.3333, 0.2314], ["Ga", 0.3333, 0.6667, 0.2314], ["Ga", 0.3333, 0.1667, 0.2314], ["Ga", 0.5, 0.5, 0.2314], ["Ga", 0.6667, 0.8333, 0.2314], ["Ga", 0.5, 0.0, 0.2314], ["Ga", 0.6667, 0.3333, 0.2314], ["Ga", 0.8333, 0.6667, 0.2314], ["Ga", 0.8333, 0.1667, 0.2314], ["N", 0.1667, 0.6667, 0.2457], ["N", 0.3333, 1.0, 0.2457], ["N", 0.1667, 0.1667, 0.2457], ["N", 0.3333, 0.5, 0.2457], ["N", 0.5, 0.8333, 0.2457], ["N", 0.5, 0.3333, 0.2457], ["N", 0.6667, 0.6667, 0.2457], ["N", 0.8333, 1.0, 0.2457], ["N", 0.6667, 0.1667, 0.2457], ["N", 0.8333, 0.5, 0.2457], ["N", 0.0, 0.8333, 0.2457], ["N", 1.0, 0.3333, 0.2457], ["H", 0.3333, 1.0, 0.2684], ["H", 0.1667, 0.1667, 0.2684], ["H", 0.3333, 0.5, 0.2684], ["H", 0.5, 0.8333, 0.2684], ["H", 0.6667, 0.6667, 0.2684], ["H", 0.6667, 0.1667, 0.2684], ["H", 0.8333, 0.5, 0.2684], ["H", 0.0, 0.8333, 0.2684], ["H", 1.0, 0.3333, 0.2684], ["O", 0.5512, 0.3092, 0.8562], ["B", 0.0977, 0.7677, 0.6998], ["O", 0.674, 0.9708, 0.7933], ["B", 0.5143, 0.1702, 0.8594], ["O", 0.598, 0.9336, 0.7347], ["O", 0.8853, 0.1932, 0.6675], ["O", 0.5486, 0.1284, 0.8337], ["O", 0.4895, 0.8747, 0.8437], ["O", 0.5778, 0.1244, 0.716], ["O", 0.1546, 0.3096, 0.9601], ["O", 0.5972, 0.4201, 0.799], ["O", 0.1902, 0.8379, 0.9583], ["O", 0.0695, 0.5287, 0.8248], ["O", 0.3374, 0.1763, 0.9627], ["Hf", 0.9219, 0.605, 0.7468], ["O", 0.0083, 0.9802, 0.9617], ["O", 0.4589, 0.0899, 0.8836], ["Hf", 0.6854, 0.8429, 0.7597], ["N", 0.6976, 0.8612, 0.6679], ["B", 0.3357, 0.5233, 0.6654], ["O", 0.2601, 0.1038, 0.9103], ["O", 0.5747, 0.6658, 0.7797], ["O", 0.5622, 0.5044, 0.9611], ["O", 0.6239, 0.3192, 0.9602], ["O", 0.9615, 0.3784, 0.8898], ["Hf", 0.438, 0.3942, 0.8284], ["Hf", 0.2566, 0.69, 0.7432], ["O", 0.066, 0.1816, 0.9069], ["N", 0.7119, 0.4501, 0.7299], ["Hf", 0.0184, 0.1274, 0.7532], ["O", 0.1578, 0.0637, 0.7677], ["O", 0.0167, 0.0669, 0.843], ["B", 0.9116, 0.8225, 0.788], ["O", 0.8886, 0.6671, 0.9607], ["O", 0.3048, 0.3504, 0.8712], ["O", 0.2634, 0.6581, 0.8645], ["Hf", 0.8109, 0.4809, 0.6857], ["O", 0.0974, 0.7277, 0.8877], ["O", 0.3842, 0.7865, 0.7798], ["Hf", 0.3681, 0.5523, 0.8782], ["O", 0.0471, 0.2264, 0.7931], ["O", 0.912, 0.4162, 0.7175], ["O", 0.6608, 0.8625, 0.9595], ["O", 0.5813, 0.9393, 0.8927], ["O", 0.6385, 0.3222, 0.668], ["O", 0.1397, 0.7762, 0.7298], ["Hf", 0.673, 0.4855, 0.8824], ["B", 0.5253, 0.9814, 0.7198], ["B", 0.6055, 0.9314, 0.8633], ["O", 0.0789, 0.595, 0.7675], ["O", 0.633, 0.6784, 0.7268], ["B", 0.2784, 0.0641, 0.7574], ["O", 0.1961, 0.9709, 0.8602], ["O", 0.4495, 0.9693, 0.6644], ["O", 0.3391, 0.1806, 0.6669], ["O", 0.3386, 0.6647, 0.9579], ["O", 0.5614, 0.5525, 0.8606], ["O", 0.3872, 0.878, 0.7115], ["Hf", 0.8758, 0.0218, 0.687], ["O", 0.2031, 0.5342, 0.7166], ["Hf", 0.5648, 0.503, 0.7559], ["N", 0.192, 0.8253, 0.675], ["Hf", 0.2969, 0.8656, 0.8727], ["Hf", 0.0127, 0.3207, 0.928], ["O", 0.2319, 0.5138, 0.7798], ["Hf", 0.2753, 0.6631, 0.8178], ["O", 0.201, 0.398, 0.6627], ["O", 0.0039, 0.8239, 0.8072], ["N", 0.3525, 0.5292, 0.8254], ["O", 0.6136, 0.1752, 0.7797], ["O", 0.2256, 0.5062, 0.9165], ["O", 0.3338, 0.0175, 0.7801], ["Hf", 0.1738, 0.1445, 0.8715], ["B", 0.3205, 0.4801, 0.7949], ["N", 0.4589, 0.9888, 0.9549], ["Hf", 0.004, 0.3873, 0.7888], ["B", 0.5863, 0.4121, 0.9469], ["Hf", 0.7018, 0.3271, 0.8148], ["O", 0.7365, 0.9853, 0.8531], ["O", 0.2764, 0.8559, 0.8245], ["Hf", 0.4536, 0.1635, 0.9289], ["O", 0.0543, 0.2143, 0.7134], ["N", 0.5513, 0.3702, 0.916], ["B", 0.2195, 0.5697, 0.9424], ["O", 0.3294, 0.1009, 0.7302], ["O", 0.8524, 0.2583, 0.8196], ["Hf", 0.9942, 0.538, 0.867], ["O", 0.8594, 0.5607, 0.9027], ["O", 0.0082, 0.9977, 0.6652], ["N", 0.4604, 0.515, 0.6647], ["O", 0.4416, 0.3844, 0.7239], ["Hf", 0.7351, 0.269, 0.744], ["O", 0.8883, 0.2293, 0.7554], ["O", 0.8506, 0.7197, 0.7666], ["Hf", 0.0516, 0.3787, 0.6933], ["Hf", 0.5218, 0.8307, 0.9305], ["Hf", 0.1538, 0.1404, 0.9431], ["Hf", 0.6351, 0.6692, 0.6832], ["Hf", 0.8667, 0.0759, 0.8204], ["O", 0.3703, 0.3997, 0.7833], ["Hf", 0.4588, 0.2426, 0.7005], ["O", 0.2943, 0.1899, 0.8285], ["O", 0.807, 0.4771, 0.8475], ["O", 0.9529, 0.6831, 0.7014], ["Hf", 0.1924, 0.9862, 0.8147], ["O", 0.765, 0.6157, 0.663], ["O", 0.8632, 0.2139, 0.9562], ["B", 0.3403, 0.8905, 0.6819], ["O", 0.8364, 0.4254, 0.779], ["O", 0.3348, 0.6462, 0.6634], ["N", 0.0726, 0.527, 0.9521], ["O", 0.3203, 0.8309, 0.9176], ["B", 0.3208, 0.8858, 0.9455], ["O", 0.8639, 0.9617, 0.7312], ["O", 0.5029, 0.673, 0.9068], ["Hf", 0.0151, 0.6667, 0.9328], ["O", 0.9725, 0.4769, 0.6639], ["O", 0.8756, 0.9286, 0.7875], ["Hf", 0.4984, 0.9793, 0.7999]]}, "structure_after_r2scan": {"lattice_angstrom": [[9.567, 5.524, 0.0], [-9.567, 5.524, 0.0], [0.0, 0.0, 44.89]], "sites_fractional": [["Ga", 0.9981, 0.499, 0.6235], ["Ga", 0.1643, 0.8313, 0.6307], ["Ga", 0.0004, 0.9984, 0.6248], ["Ga", 0.1675, 0.3361, 0.6222], ["Ga", 0.3322, 0.6687, 0.6229], ["Ga", 0.3297, 0.167, 0.6264], ["Ga", 0.4936, 0.5001, 0.6238], ["Ga", 0.6672, 0.8391, 0.6264], ["Ga", 0.4901, 0.9955, 0.625], ["Ga", 0.6557, 0.3272, 0.6257], ["Ga", 0.8235, 0.6619, 0.6231], ["Ga", 0.8365, 0.17, 0.6262], ["N", 0.1634, 0.6691, 0.6115], ["N", 0.3239, 0.9975, 0.6115], ["N", 0.1651, 0.1674, 0.6109], ["N", 0.33, 0.5012, 0.6077], ["N", 0.5, 0.8355, 0.6106], ["N", 0.496, 0.3332, 0.6107], ["N", 0.6621, 0.6694, 0.6099], ["N", 0.8349, 0.0038, 0.6108], ["N", 0.6637, 0.1634, 0.6129], ["N", 0.8267, 0.4944, 0.611], ["N", 0.998, 0.8276, 0.6127], ["N", 0.9987, 0.3335, 0.61], ["Ga", 0.1664, 0.6681, 0.5677], ["Ga", 0.331, 0.9991, 0.5681], ["Ga", 0.167, 0.1667, 0.5673], ["Ga", 0.3333, 0.5004, 0.5657], ["Ga", 0.5008, 0.8338, 0.5673], ["Ga", 0.4993, 0.3332, 0.5674], ["Ga", 0.6656, 0.6675, 0.567], ["Ga", 0.8334, 0.0004, 0.5676], ["Ga", 0.6664, 0.166, 0.5681], ["Ga", 0.832, 0.4988, 0.5672], ["Ga", 0.0011, 0.8325, 0.5681], ["Ga", 0.9997, 0.3329, 0.5668], ["N", 0.0, 0.5, 0.5529], ["N", 0.1667, 0.8333, 0.5529], ["N", 0.0, 0.0, 0.5529], ["N", 0.1667, 0.3333, 0.5529], ["N", 0.3333, 0.6667, 0.5529], ["N", 0.3333, 0.1667, 0.5529], ["N", 0.5, 0.5, 0.5529], ["N", 0.6667, 0.8333, 0.5529], ["N", 0.5, 0.0, 0.5529], ["N", 0.6667, 0.3333, 0.5529], ["N", 0.8333, 0.6667, 0.5529], ["N", 0.8333, 0.1667, 0.5529], ["Ga", 0.0, 0.5, 0.5093], ["Ga", 0.1667, 0.8333, 0.5093], ["Ga", 0.0, 0.0, 0.5093], ["Ga", 0.1667, 0.3333, 0.5093], ["Ga", 0.3333, 0.6667, 0.5093], ["Ga", 0.3333, 0.1667, 0.5093], ["Ga", 0.5, 0.5, 0.5093], ["Ga", 0.6667, 0.8333, 0.5093], ["Ga", 0.5, 0.0, 0.5093], ["Ga", 0.6667, 0.3333, 0.5093], ["Ga", 0.8333, 0.6667, 0.5093], ["Ga", 0.8333, 0.1667, 0.5093], ["N", 0.1667, 0.6667, 0.4951], ["N", 0.3333, 1.0, 0.4951], ["N", 0.1667, 0.1667, 0.4951], ["N", 0.3333, 0.5, 0.4951], ["N", 0.5, 0.8333, 0.4951], ["N", 0.5, 0.3333, 0.4951], ["N", 0.6667, 0.6667, 0.4951], ["N", 0.8333, 1.0, 0.4951], ["N", 0.6667, 0.1667, 0.4951], ["N", 0.8333, 0.5, 0.4951], ["N", 0.0, 0.8333, 0.4951], ["N", 1.0, 0.3333, 0.4951], ["Ga", 0.1667, 0.6667, 0.4515], ["Ga", 0.3333, 1.0, 0.4515], ["Ga", 0.1667, 0.1667, 0.4515], ["Ga", 0.3333, 0.5, 0.4515], ["Ga", 0.5, 0.8333, 0.4515], ["Ga", 0.5, 0.3333, 0.4515], ["Ga", 0.6667, 0.6667, 0.4515], ["Ga", 0.8333, 1.0, 0.4515], ["Ga", 0.6667, 0.1667, 0.4515], ["Ga", 0.8333, 0.5, 0.4515], ["Ga", 0.0, 0.8333, 0.4515], ["Ga", 1.0, 0.3333, 0.4515], ["N", 0.0, 0.5, 0.4372], ["N", 0.1667, 0.8333, 0.4372], ["N", 0.0, 0.0, 0.4372], ["N", 0.1667, 0.3333, 0.4372], ["N", 0.3333, 0.6667, 0.4372], ["N", 0.3333, 0.1667, 0.4372], ["N", 0.5, 0.5, 0.4372], ["N", 0.6667, 0.8333, 0.4372], ["N", 0.5, 0.0, 0.4372], ["N", 0.6667, 0.3333, 0.4372], ["N", 0.8333, 0.6667, 0.4372], ["N", 0.8333, 0.1667, 0.4372], ["Ga", 0.0, 0.5, 0.3936], ["Ga", 0.1667, 0.8333, 0.3936], ["Ga", 0.0, 0.0, 0.3936], ["Ga", 0.1667, 0.3333, 0.3936], ["Ga", 0.3333, 0.6667, 0.3936], ["Ga", 0.3333, 0.1667, 0.3936], ["Ga", 0.5, 0.5, 0.3936], ["Ga", 0.6667, 0.8333, 0.3936], ["Ga", 0.5, 0.0, 0.3936], ["Ga", 0.6667, 0.3333, 0.3936], ["Ga", 0.8333, 0.6667, 0.3936], ["Ga", 0.8333, 0.1667, 0.3936], ["N", 0.1667, 0.6667, 0.3793], ["N", 0.3333, 1.0, 0.3793], ["N", 0.1667, 0.1667, 0.3793], ["N", 0.3333, 0.5, 0.3793], ["N", 0.5, 0.8333, 0.3793], ["N", 0.5, 0.3333, 0.3793], ["N", 0.6667, 0.6667, 0.3793], ["N", 0.8333, 1.0, 0.3793], ["N", 0.6667, 0.1667, 0.3793], ["N", 0.8333, 0.5, 0.3793], ["N", 0.0, 0.8333, 0.3793], ["N", 1.0, 0.3333, 0.3793], ["H", 0.3333, 1.0, 0.3566], ["H", 0.1667, 0.1667, 0.3566], ["H", 0.3333, 0.5, 0.3566], ["H", 0.5, 0.8333, 0.3566], ["H", 0.6667, 0.6667, 0.3566], ["H", 0.6667, 0.1667, 0.3566], ["H", 0.8333, 0.5, 0.3566], ["H", 0.0, 0.8333, 0.3566], ["H", 1.0, 0.3333, 0.3566], ["Ga", 0.0103, 0.5022, 0.9965], ["Ga", 0.1694, 0.8359, 0.0013], ["Ga", 0.9979, 0.9943, 0.0018], ["Ga", 0.1681, 0.3323, 0.0011], ["Ga", 0.3374, 0.6674, 0.0004], ["Ga", 0.3381, 0.1693, 0.0039], ["Ga", 0.5109, 0.5015, 0.0], ["Ga", 0.6704, 0.8372, 0.9997], ["Ga", 0.4979, 1.0, 0.9982], ["Ga", 0.6664, 0.3304, 0.0008], ["Ga", 0.8377, 0.6658, 0.9999], ["Ga", 0.8379, 0.1705, 0.9968], ["N", 0.1703, 0.6681, 0.0138], ["N", 0.3344, 0.0002, 0.0153], ["N", 0.1673, 0.1656, 0.0151], ["N", 0.3398, 0.5003, 0.013], ["N", 0.5005, 0.8346, 0.014], ["N", 0.5039, 0.3349, 0.0164], ["N", 0.6739, 0.6715, 0.0141], ["N", 0.8361, 0.0049, 0.0138], ["N", 0.6678, 0.1633, 0.0128], ["N", 0.8387, 0.4963, 0.0128], ["N", 0.0028, 0.831, 0.0154], ["N", 0.0034, 0.3365, 0.0137], ["Ga", 0.1664, 0.6661, 0.0575], ["Ga", 0.3338, 0.9995, 0.0583], ["Ga", 0.1663, 0.1665, 0.0583], ["Ga", 0.3346, 0.5001, 0.0574], ["Ga", 0.5, 0.8339, 0.0574], ["Ga", 0.501, 0.3342, 0.0588], ["Ga", 0.6681, 0.6679, 0.0575], ["Ga", 0.8333, 0.0014, 0.0573], ["Ga", 0.6669, 0.1656, 0.0568], ["Ga", 0.8347, 0.4994, 0.0569], ["Ga", 0.0003, 0.8328, 0.0583], ["Ga", 0.9995, 0.3339, 0.0572], ["N", 0.0, 0.5, 0.0721], ["N", 0.1667, 0.8333, 0.0721], ["N", 0.0, 0.0, 0.0721], ["N", 0.1667, 0.3333, 0.0721], ["N", 0.3333, 0.6667, 0.0721], ["N", 0.3333, 0.1667, 0.0721], ["N", 0.5, 0.5, 0.0721], ["N", 0.6667, 0.8333, 0.0721], ["N", 0.5, 0.0, 0.0721], ["N", 0.6667, 0.3333, 0.0721], ["N", 0.8333, 0.6667, 0.0721], ["N", 0.8333, 0.1667, 0.0721], ["Ga", 0.0, 0.5, 0.1157], ["Ga", 0.1667, 0.8333, 0.1157], ["Ga", 0.0, 0.0, 0.1157], ["Ga", 0.1667, 0.3333, 0.1157], ["Ga", 0.3333, 0.6667, 0.1157], ["Ga", 0.3333, 0.1667, 0.1157], ["Ga", 0.5, 0.5, 0.1157], ["Ga", 0.6667, 0.8333, 0.1157], ["Ga", 0.5, 0.0, 0.1157], ["Ga", 0.6667, 0.3333, 0.1157], ["Ga", 0.8333, 0.6667, 0.1157], ["Ga", 0.8333, 0.1667, 0.1157], ["N", 0.1667, 0.6667, 0.13], ["N", 0.3333, 1.0, 0.13], ["N", 0.1667, 0.1667, 0.13], ["N", 0.3333, 0.5, 0.13], ["N", 0.5, 0.8333, 0.13], ["N", 0.5, 0.3333, 0.13], ["N", 0.6667, 0.6667, 0.13], ["N", 0.8333, 1.0, 0.13], ["N", 0.6667, 0.1667, 0.13], ["N", 0.8333, 0.5, 0.13], ["N", 0.0, 0.8333, 0.13], ["N", 1.0, 0.3333, 0.13], ["Ga", 0.1667, 0.6667, 0.1736], ["Ga", 0.3333, 1.0, 0.1736], ["Ga", 0.1667, 0.1667, 0.1736], ["Ga", 0.3333, 0.5, 0.1736], ["Ga", 0.5, 0.8333, 0.1736], ["Ga", 0.5, 0.3333, 0.1736], ["Ga", 0.6667, 0.6667, 0.1736], ["Ga", 0.8333, 1.0, 0.1736], ["Ga", 0.6667, 0.1667, 0.1736], ["Ga", 0.8333, 0.5, 0.1736], ["Ga", 0.0, 0.8333, 0.1736], ["Ga", 1.0, 0.3333, 0.1736], ["N", 0.0, 0.5, 0.1878], ["N", 0.1667, 0.8333, 0.1878], ["N", 0.0, 0.0, 0.1878], ["N", 0.1667, 0.3333, 0.1878], ["N", 0.3333, 0.6667, 0.1878], ["N", 0.3333, 0.1667, 0.1878], ["N", 0.5, 0.5, 0.1878], ["N", 0.6667, 0.8333, 0.1878], ["N", 0.5, 0.0, 0.1878], ["N", 0.6667, 0.3333, 0.1878], ["N", 0.8333, 0.6667, 0.1878], ["N", 0.8333, 0.1667, 0.1878], ["Ga", 0.0, 0.5, 0.2314], ["Ga", 0.1667, 0.8333, 0.2314], ["Ga", 0.0, 0.0, 0.2314], ["Ga", 0.1667, 0.3333, 0.2314], ["Ga", 0.3333, 0.6667, 0.2314], ["Ga", 0.3333, 0.1667, 0.2314], ["Ga", 0.5, 0.5, 0.2314], ["Ga", 0.6667, 0.8333, 0.2314], ["Ga", 0.5, 0.0, 0.2314], ["Ga", 0.6667, 0.3333, 0.2314], ["Ga", 0.8333, 0.6667, 0.2314], ["Ga", 0.8333, 0.1667, 0.2314], ["N", 0.1667, 0.6667, 0.2457], ["N", 0.3333, 1.0, 0.2457], ["N", 0.1667, 0.1667, 0.2457], ["N", 0.3333, 0.5, 0.2457], ["N", 0.5, 0.8333, 0.2457], ["N", 0.5, 0.3333, 0.2457], ["N", 0.6667, 0.6667, 0.2457], ["N", 0.8333, 1.0, 0.2457], ["N", 0.6667, 0.1667, 0.2457], ["N", 0.8333, 0.5, 0.2457], ["N", 0.0, 0.8333, 0.2457], ["N", 1.0, 0.3333, 0.2457], ["H", 0.3333, 1.0, 0.2684], ["H", 0.1667, 0.1667, 0.2684], ["H", 0.3333, 0.5, 0.2684], ["H", 0.5, 0.8333, 0.2684], ["H", 0.6667, 0.6667, 0.2684], ["H", 0.6667, 0.1667, 0.2684], ["H", 0.8333, 0.5, 0.2684], ["H", 0.0, 0.8333, 0.2684], ["H", 1.0, 0.3333, 0.2684], ["O", 0.5438, 0.3064, 0.8564], ["B", 0.0935, 0.7608, 0.6994], ["O", 0.6667, 0.9569, 0.7953], ["B", 0.5073, 0.1678, 0.8591], ["O", 0.5888, 0.9271, 0.737], ["O", 0.8829, 0.1881, 0.6677], ["O", 0.5398, 0.1265, 0.833], ["O", 0.4897, 0.8862, 0.8509], ["O", 0.5743, 0.1173, 0.7159], ["O", 0.1542, 0.3091, 0.9599], ["O", 0.5926, 0.4111, 0.7985], ["O", 0.1889, 0.8319, 0.958], ["O", 0.05, 0.5071, 0.8257], ["O", 0.3362, 0.1736, 0.9625], ["Hf", 0.9256, 0.5985, 0.7473], ["O", 0.0107, 0.9811, 0.9615], ["O", 0.4571, 0.0884, 0.8835], ["Hf", 0.6792, 0.8328, 0.7606], ["N", 0.6961, 0.8547, 0.6684], ["B", 0.3328, 0.5213, 0.6657], ["O", 0.2589, 0.1023, 0.9099], ["O", 0.5804, 0.6579, 0.7816], ["O", 0.5608, 0.4998, 0.9611], ["O", 0.6229, 0.3145, 0.9603], ["O", 0.9531, 0.3733, 0.8904], ["Hf", 0.4336, 0.3929, 0.8283], ["Hf", 0.2571, 0.6847, 0.7436], ["O", 0.0651, 0.1803, 0.9066], ["N", 0.7101, 0.4435, 0.73], ["Hf", 0.0117, 0.1177, 0.7533], ["O", 0.1533, 0.0552, 0.7671], ["O", 0.015, 0.0578, 0.8426], ["B", 0.9092, 0.8146, 0.7877], ["O", 0.8855, 0.6656, 0.961], ["O", 0.2984, 0.3493, 0.8703], ["O", 0.2483, 0.6516, 0.8626], ["Hf", 0.8093, 0.4763, 0.6863], ["O", 0.0946, 0.724, 0.889], ["O", 0.3813, 0.7773, 0.7804], ["Hf", 0.3604, 0.5529, 0.8765], ["O", 0.0385, 0.214, 0.7933], ["O", 0.9164, 0.417, 0.7189], ["O", 0.6581, 0.8517, 0.9601], ["O", 0.6115, 0.9687, 0.8979], ["O", 0.6377, 0.3175, 0.6682], ["O", 0.1346, 0.7617, 0.7294], ["Hf", 0.6675, 0.483, 0.8821], ["B", 0.5199, 0.9744, 0.7207], ["B", 0.6127, 0.9455, 0.8681], ["O", 0.0856, 0.6038, 0.7712], ["O", 0.6205, 0.6708, 0.7275], ["B", 0.2741, 0.0554, 0.757], ["O", 0.1936, 0.9669, 0.8597], ["O", 0.4463, 0.9647, 0.6647], ["O", 0.3383, 0.1787, 0.6666], ["O", 0.3345, 0.6619, 0.9577], ["O", 0.5548, 0.5496, 0.8605], ["O", 0.3835, 0.8703, 0.7116], ["Hf", 0.8737, 0.0177, 0.6872], ["O", 0.2044, 0.5278, 0.7174], ["Hf", 0.562, 0.4948, 0.7561], ["N", 0.1887, 0.8206, 0.675], ["Hf", 0.2935, 0.8622, 0.8725], ["Hf", 0.0079, 0.3154, 0.9278], ["O", 0.2199, 0.4987, 0.7791], ["Hf", 0.2492, 0.6492, 0.8159], ["O", 0.1997, 0.3937, 0.6632], ["O", 0.0018, 0.8177, 0.8073], ["N", 0.3437, 0.5282, 0.8248], ["O", 0.6105, 0.1648, 0.7796], ["O", 0.2199, 0.5049, 0.9159], ["O", 0.3303, 0.0113, 0.7798], ["Hf", 0.1716, 0.1423, 0.8712], ["B", 0.3147, 0.4754, 0.7947], ["N", 0.457, 0.9845, 0.9562], ["Hf", 0.9951, 0.3728, 0.7893], ["B", 0.5854, 0.4073, 0.9469], ["Hf", 0.6976, 0.3217, 0.815], ["O", 0.7372, 0.9866, 0.8548], ["O", 0.2767, 0.8517, 0.8241], ["Hf", 0.4525, 0.1581, 0.9285], ["O", 0.0494, 0.2071, 0.7137], ["N", 0.5503, 0.3648, 0.916], ["B", 0.2149, 0.567, 0.9422], ["O", 0.3239, 0.0896, 0.7295], ["O", 0.8421, 0.2441, 0.8193], ["Hf", 0.9871, 0.5333, 0.868], ["O", 0.8537, 0.559, 0.9026], ["O", 0.0066, 0.9946, 0.6654], ["N", 0.46, 0.5177, 0.6647], ["O", 0.4373, 0.3745, 0.7241], ["Hf", 0.7305, 0.2618, 0.7445], ["O", 0.8819, 0.2188, 0.7549], ["O", 0.8512, 0.7123, 0.7661], ["Hf", 0.0513, 0.3745, 0.6939], ["Hf", 0.5257, 0.8359, 0.9309], ["Hf", 0.1548, 0.141, 0.9427], ["Hf", 0.6352, 0.6641, 0.684], ["Hf", 0.8587, 0.0633, 0.8211], ["O", 0.3683, 0.398, 0.7834], ["Hf", 0.4556, 0.2349, 0.7005], ["O", 0.2919, 0.1872, 0.8283], ["O", 0.7999, 0.4691, 0.8479], ["O", 0.9486, 0.6803, 0.7011], ["Hf", 0.189, 0.9832, 0.8146], ["O", 0.761, 0.6076, 0.6629], ["O", 0.8609, 0.2091, 0.9565], ["B", 0.3366, 0.8843, 0.682], ["O", 0.8346, 0.4176, 0.7789], ["O", 0.3275, 0.6416, 0.6635], ["N", 0.0684, 0.5232, 0.9524], ["O", 0.3271, 0.8387, 0.9169], ["B", 0.3208, 0.8836, 0.9455], ["O", 0.8559, 0.9534, 0.7312], ["O", 0.4952, 0.6844, 0.9037], ["Hf", 0.0098, 0.6627, 0.9331], ["O", 0.9706, 0.4715, 0.6645], ["O", 0.8709, 0.9188, 0.7874], ["Hf", 0.4945, 0.9717, 0.8009]]}, "definitions": "The barrier for holes is the channel's valence edge less the insulator's, and that for electrons is the insulator's conduction edge less the channel's. By our own rule, the glass's valence edge passes over one filled level for every 20 anions, which in oxides usually puts it 0.2 to 0.7 eV under the highest, and with nitrogen can put it further. Its conduction edge passes over up to as many empty levels that are spread over fewer than ten atoms.", "run_times": ["r²SCAN and HSE06 on the channel's crystal (4 atoms): 11 s on 16 vCPUs (Intel Xeon).", "melt, quench and vibrations of the glass with PET-MAD, 6 runs (110 atoms): 1,158 to 2,225 s each on 4 vCPUs (AMD EPYC, Intel Xeon).", "r²SCAN relaxation of the glass in the DFT code, 6 runs (110 atoms): 190 to 702 s each on 16 vCPUs (AMD EPYC, Intel Xeon).", "levels of the glass in the DFT code, once with HSE06 and twice with dielectric-dependent PBE0, 6 runs (110 atoms): 440 to 835 s each on 16 vCPUs (AMD EPYC, Intel Xeon).", "melt and quench of the insulator on the channel with PET-MAD, 10 runs (287 atoms): 635 to 1,714 s each on 16 vCPUs (AMD EPYC, Intel Xeon).", "r²SCAN relaxation of the stack in the DFT code, 10 runs (377 atoms): 452 to 825 s each on 16 vCPUs (AMD EPYC, Intel Xeon)."]}